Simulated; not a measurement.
{"formula": "Ru4Rh5", "space_group": "I4/mmm", "property": "orbital make-up of the electronic states", "method": {"name": "r²SCAN, with Löwdin's projections of the states", "program": "our DFT code", "known_error": "In our tests on 61 crystals, our DFT code and VASP agreed within 0.05 eV on a centre and 1 point on a share nine times in ten, but another choice of orbitals often changes a share by 10 to 60% of itself, and typically moves a centre by 0.1 eV, or by 0.3 for an early metal's d and 0.7 for a metal's p."}, "notes": ["Our DFT code projects the states on free atoms' orbitals, made orthogonal by Löwdin's method, and our own script averages over energy, so counts and shares are approximate.", "A shell's centre is the mean energy of the middle 80% of its filled states, over all its element's atoms, and its marks are the means around their 10% and 90% points. Its count includes its share of the bonds, so a formally empty shell has one too.", "Energies are from the Fermi level, and states are counted down to −12 eV. A shell may have gaps between its marks, so its centre is a mean and needn't be a level. Weight in a distant band can pull a mark far out, and the centre too.", "Densities of states are of both spins, and are converged to about 5%, except beside narrow peaks and in dips. Those at the Fermi level are averaged over about 0.1 eV, so beside a steep edge they take in its tail.", "The rest of the states lies in shells that aren't named, such as most elements' outer s, or in no orbital, as between the atoms. Most metals' empty p shells aren't projected on, so their neighbours' counts and shares take in part of that weight."], "values": {"filled_shells": {"Ru 4d": {"electrons_per_atom": 7.1, "centre_eV": -3.22, "lower_mark_eV": -5.7, "upper_mark_eV": -0.7}, "Rh 4d": {"electrons_per_atom": 8.1, "centre_eV": -3.11, "lower_mark_eV": -5.5, "upper_mark_eV": -0.7}}, "states_at_the_fermi_level_per_eV_per_atom": 0.9, "mean_states_per_eV_per_atom_in_ranges_from_the_fermi_level": {"−1.5 to 0 eV": 1.2, "−0.3 to 0 eV": 0.95, "0 to 0.3 eV": 0.85, "0 to 1.5 eV": 1.2}, "shares_at_the_fermi_level_percent": {"Rh 4d": 51, "Ru 4d": 43, "the rest": 7}, "states_at_the_fermi_level_per_eV_per_atom_of_its_element": {"Ru 4d": 0.86, "Rh 4d": 0.83}}, "structure": {"cell": {"a": 8.047, "c": 3.79}, "sites": [["Ru", "8i", 0.3399, 0, 0], ["Rh", "2a", 0, 0, 0], ["Rh", "8h", 0.3318, 0.3318, 0]], "relaxed_in": "r²SCAN", "starting_structure": "a calculated one from the Alexandria database"}, "ground_state": {"method": "r²SCAN", "program": "our DFT code", "energy_above_hull_meV_per_atom": 24, "magnetic_order": "none"}, "notes_on_the_results": {"notes": ["Within 1.5 eV of the Fermi level the density of states, per eV and atom and averaged over about 0.1 eV, is highest (1.83) at +1.00 eV. It stays above half of that from +0.43 to +1.43 eV. Within 1.5 eV of the Fermi level it is lowest (0.80) at the upper end of that range."]}, "run_times": {"this_property": ["Our DFT code, r²SCAN single point with density of states (9 atoms, 10×10×10 k-mesh, 19×19×19 k-mesh for the density of states): 45 s on 16 vCPUs (Intel Xeon)."]}}